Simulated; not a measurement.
{"formula": "Sr8AsP5", "space_group": "I-4", "property": "band gap", "method": {"name": "HSE06, without phonons or spin–orbit coupling", "program": "dft", "known_error": "In our tests HSE06 closed several narrow gaps, of up to 0.3 eV, and an optical one of 0.75 eV. A zero can also be false where the real crystal has a lower symmetry."}, "values": {"band_gap_eV": 0.0}, "structure": {"cell": {"a": 9.256, "c": 9.233}, "sites": [["Sr", "8g", 0.0693, 0.1821, 0.3073], ["Sr", "8g", 0.0709, 0.3233, 0.944], ["As", "2a", 0, 0, 0], ["P", "2c", 0, 0.5, 0.25], ["P", "8g", 0.1256, 0.2505, 0.6257]], "relaxed_in": "r²SCAN+rVV10", "starting_structure": "a calculated one from the Alexandria database"}, "ground_state": {"method": "r²SCAN+rVV10", "program": "dft", "energy_above_hull_meV_per_atom": 57, "band_gap_eV": 0.0, "magnetic_order": "none"}, "notes_on_the_results": {"notes": ["The remaining notes are on the crystal's structure and ground state.", "The ground state's Fermi level lies about 0.5 eV below a gap of about 2.0 eV, with 2 holes between them for every 14 atoms."]}, "run_times": {"this_property": ["HSE06 single point with band energies (14 atoms, 32 k-points, bands at 4 k-points): 35 s on 16 vCPUs (AMD EPYC)."]}}